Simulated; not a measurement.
{"formula": "Gd2V2O7", "space_group": "P-1", "property": "electronic permittivity and Born charges", "method": {"name": "HSE06 perturbation theory, with the ions held, on the structure from r²SCAN+U (U = 1 eV on V), in its magnetic order and averaged over that order's domains", "program": "dft", "known_error": "In our tests of HSE06 on 15 magnetic insulators, beside four in which it gave no value or didn't finish, the electronic permittivity was typically 6% from the measured one, and no crystal's mean error was much over 10%, except in two compounds of Eu, whose values were 20 and 51% too high."}, "notes": ["The indices and the reflectance, at normal incidence, hold well below the gap and above the vibrations, and the polarisability is by Clausius and Mossotti's relation. A single permittivity is a mean over directions, and the single index and the reflectance follow from the mean electronic permittivity. The principal indices are listed lowest first, and the birefringence is their spread.", "Tensors have x along a and y in the plane of a and b, and a Born tensor is that of the atom at its site's listed position, with a row for each direction of the field. An element's sites are numbered in the structure's order.", "The remaining notes are on the crystal's structure and ground state.", "In our tests on oxides, the gap in r²SCAN with a U missed measured ones by 0.5 eV on average, and was about as often too wide as too narrow.", "r²SCAN+U can choose the wrong magnetic order, or give one to a crystal that really has none."], "caution": "Some of these results are doubtful; see the notes after them.", "values": {"electronic_permittivity": 4.28, "refractive_index": 2.07, "principal_refractive_indices": [2.032, 2.046, 2.13], "birefringence": 0.098, "reflectance_below_the_gap": 0.121, "electronic_polarisability_Å3_per_formula_unit": 17.8, "electronic_permittivity_tensor": [[4.34, -0.16, -0.1], [-0.16, 4.34, 0.07], [-0.1, 0.07, 4.17]], "born_charges_e": [{"site": "Gd1", "mean": 4.24, "tensor": [[3.82, -0.07, 0.06], [-0.49, 4.84, -0.15], [0.16, -0.11, 4.05]]}, {"site": "Gd2", "mean": 4.29, "tensor": [[4.58, -0.14, -0.15], [0.05, 3.89, 0.29], [-0.25, -0.09, 4.4]]}, {"site": "V1", "mean": 3.93, "tensor": [[4.16, -0.04, -0.14], [0.09, 4.25, 0.1], [-0.46, 0.54, 3.38]]}, {"site": "V2", "mean": 3.98, "tensor": [[4.08, -0.73, -0.08], [-0.5, 3.78, 0.1], [0.27, -0.04, 4.08]]}, {"site": "O1", "mean": -2.28, "tensor": [[-2.66, 0.63, 0.3], [0.57, -1.74, 0.25], [0.43, 0.28, -2.44]]}, {"site": "O2", "mean": -2.37, "tensor": [[-1.89, -0.41, 0.83], [-0.51, -2.35, 0.53], [0.68, 0.54, -2.88]]}, {"site": "O3", "mean": -2.41, "tensor": [[-3.17, 1.04, -0.71], [1.13, -1.87, 0.25], [-0.97, 0.35, -2.2]]}, {"site": "O4", "mean": -2.22, "tensor": [[-1.41, -0.53, -0.68], [-0.59, -2.86, -0.96], [-0.72, -0.92, -2.41]]}, {"site": "O5", "mean": -2.42, "tensor": [[-1.95, -0.59, -0.45], [-0.59, -2.79, -0.42], [-0.37, -0.37, -2.52]]}, {"site": "O6", "mean": -2.46, "tensor": [[-2.87, -0.46, 0.51], [-0.38, -3.22, 0.71], [0.57, 0.48, -1.3]]}, {"site": "O7", "mean": -2.27, "tensor": [[-2.7, 1.31, 0.52], [1.23, -1.94, -0.69], [0.66, -0.67, -2.18]]}]}, "structure": {"cell": {"a": 6.733, "b": 6.869, "c": 6.933, "alpha": 87.02, "beta": 63.43, "gamma": 85.34}, "sites": [["Gd", "2i", 0.2224, 0.4093, 0.2227], ["Gd", "2i", 0.2437, 0.8452, 0.828], ["V", "2i", 0.2242, 0.9274, 0.3469], ["V", "2i", 0.3111, 0.3368, 0.7076], ["O", "2i", 0.0195, 0.8854, 0.6382], ["O", "2i", 0.1408, 0.1819, 0.9313], ["O", "2i", 0.1528, 0.4633, 0.5912], ["O", "2i", 0.2327, 0.7594, 0.1743], ["O", "2i", 0.3791, 0.5154, 0.8524], ["O", "2i", 0.403, 0.1312, 0.236], ["O", "2i", 0.4451, 0.8099, 0.445]], "relaxed_in": "r²SCAN+U (U = 1 eV on V)", "starting_structure": "a calculated one from the Alexandria database"}, "ground_state": {"method": "r²SCAN+U", "program": "dft", "energy_above_hull_meV_per_atom": 80, "magnetic_order": "ferrimagnetic", "kind_of_order_is_decided_in_this_method": false}, "notes_on_the_results": {"notes": ["Where the gap without exact exchange is narrow or closed, as it is here, HSE06's electronic permittivity can be far off.", "The structure's stability wasn't tested in HSE06. In r²SCAN+U a vibration at Γ is imaginary, at 21i cm⁻¹.", "The remaining notes are on the crystal's structure and ground state.", "Another structure of this formula, one from the Materials Project in space group Fd-3m, lies 18 meV per atom below the crystal.", "The magnetic order is undecided, since the lowest states are too close to rank with confidence.", "The gap depends on the order: in r²SCAN+U and on the same k-points, another state, with opposed spins and no net moment, has a gap that is 0.12 eV wider."]}, "run_times": {"this_property": ["HSE06 single point (22 atoms, 36 k-points, spin-polarised): 16 min on 16 vCPUs (Intel Xeon).", "HSE06 DFPT permittivity and Born charges with their ground state, with its SCF unconverged (22 atoms, 36 k-points, spin-polarised): 3.0 min on 32 vCPUs (Intel Xeon).", "HSE06 DFPT permittivity and Born charges with their ground state (22 atoms, 36 k-points, spin-polarised): 56 min on 32 vCPUs (AMD EPYC).", "Together these used 35 vCPU-hours."]}}